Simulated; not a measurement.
{"formula": "PbAc2I2", "space_group": "R-3m", "property": "spin–orbit splittings at the band edges", "method": {"name": "r²SCAN with spin–orbit coupling", "program": "dft", "known_error": "In our tests on 11 semiconductors with no atom heavier than tellurium, r²SCAN's split-off energies were typically 5% under the measured ones (in Carrier and Wei, arXiv:cond-mat/0403409), while its gaps are usually too narrow, and its spin splittings have had only one test against measurement (Sakano et al., arXiv:1205.3005)."}, "notes": ["The bands, and so the gap, were made self-consistent with spin–orbit coupling, with no atom moved.", "The crystal has an inversion, which with time reversal keeps every level twofold, so no band's spins are split.", "Coordinates of k are in the reciprocal axes of the conventional cell.", "The remaining notes are on the crystal's structure and ground state.", "The ground state's two gaps alone don't show whether spin–orbit coupling has inverted the bands.", "Without spin–orbit coupling, the gap in r²SCAN+rVV10 of a compound of Pb, Bi or Po can be far wider than the real one, as it is in PbTe and Bi₂Te₃.", "With spin–orbit coupling a gap in r²SCAN+rVV10 is usually too narrow, unless the bands are inverted, so it needn't be nearer the real one than the gap without."], "caution": "Some of these results are doubtful; see the notes after them.", "structure": {"cell": {"a": 4.834, "c": 32.861}, "sites": [["Pb", "3a", 0, 0, 0], ["Ac", "6c", 0, 0, 0.3895], ["I", "6c", 0, 0, 0.2161]], "relaxed_in": "r²SCAN+rVV10", "starting_structure": "a calculated one from the Open Quantum Materials Database"}, "values": {"r²SCAN_gap_without_the_coupling_eV": 0.62, "r²SCAN_gap_with_the_coupling_eV": 0.31, "valence_top_at": "Γ", "conduction_bottom_at": "zone-boundary point k = (0, 0.5, 1)", "valence_spin_splitting_meV": 0, "valence_spin_splitting_coefficient_α_eV_Å": 0, "conduction_spin_splitting_meV": 0, "conduction_spin_splitting_coefficient_α_eV_Å": 0}, "ground_state": {"method": "r²SCAN+rVV10", "program": "dft", "energy_above_hull_meV_per_atom": 0, "magnetic_order": "none"}, "notes_on_the_results": {"notes": ["In so narrow a gap the coupling may have inverted the bands, which this calculation doesn't check.", "Without the coupling, the valence edge at Γ has three levels within 820 meV. With it, the second pair of levels there lies 425 meV lower than the first, and the third 1.51 eV lower. The closest fit to one threefold level has a split-off energy of 1.07 eV. That doesn't count as a value, since levels so far apart may be unrelated, and fit by chance.", "Without the coupling, the conduction edge isn't a threefold level that lies clear of the other bands, so it gets no split-off energy."]}, "run_times": {"this_property": ["r²SCAN single point, 2 runs (5 atoms): 5 s (49 k-points) and 20 s (242 k-points) on 4 vCPUs (AMD EPYC).", "r²SCAN single point with band energies, 4 runs (5 atoms, 121 k-points): from 14 s (bands at 41 k-points) to 23 s (bands at 81 k-points) on 4 vCPUs, summing to 71 s.", "r²SCAN+SOC single point with band energies (5 atoms, 100 k-points, with a search for the band edges over many further k-points): 84 s on 16 vCPUs (AMD EPYC).", "Together these used 29 vCPU-minutes."]}}